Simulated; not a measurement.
{"formula": "Yb4As3", "space_group": "I-43d", "property": "electric field gradients and quadrupole couplings", "method": {"name": "r²SCAN", "program": "dft", "known_error": "In our tests on 74 crystals, none a known magnet or with a U, 83 quadrupole couplings lay typically 10% from the measured ones, but small ones can be far off, and in four salts with nearly degenerate d orbitals Fe's Mössbauer splittings were mostly 1.6 to 3 times too large."}, "notes": ["The gradients are for atoms at rest. Vzz is the tensor's principal value of largest size. A coupling is the size of eQVzz/h, for the isotope's tabulated quadrupole moment Q (Stone, IAEA, INDC(NDS)-0833, 2021).", "Spin–orbit coupling is left out, which can move the gradients at and beside Yb. In our tests it moved some heavy elements' by next to nothing, and Bi's in Bi₂Se₃ by over half.", "The remaining notes are on the crystal's structure and ground state.", "r²SCAN binds trivalent Yb too weakly, by about 0.6 eV for each Yb atom beyond its usual error, and divalent YbCl₂ by 0.4, in our tests against measurement."], "caution": "The crystal's structure or ground state is in some doubt; see the notes after the results.", "values": {"sites": {"Yb": {"Vzz_1e21_V_per_m2": null}, "As": {"Vzz_1e21_V_per_m2": 6.01, "asymmetry": 0.03, "Vzz_axis": "along ⟨100⟩", "isotope": "75As", "quadrupole_coupling_size_MHz": 45.2, "highest_NQR_line_MHz": 22.6}}}, "structure": {"cell": {"a": 8.755}, "sites": [["Yb", "16c", 0.0676, 0.0676, 0.0676], ["As", "12a", 0.375, 0, 0.25]], "relaxed_in": "r²SCAN", "starting_structure": "a measured one from the Crystallography Open Database"}, "ground_state": {"method": "r²SCAN", "program": "dft", "energy_above_hull_meV_per_atom": 0, "magnetic_order": "ferromagnetic", "kind_of_order_is_decided_in_this_method": false}, "notes_on_the_results": {"notes": ["In 10²¹ V/m², Vzz comes out as −3.81 (asymmetry 0.04) at Yb. That isn't given as a value, since the f shell may be partly filled, and this calculation can't be relied on for which of its orbitals are filled.", "Among the atoms of As, Vzz lies along 6 different directions.", "By Löwdin's projections, As's p orbital along the axis of Vzz holds 1.25 electrons, and the two across it 1.31 each on average. These counts move charge from anions to cations, so they compare only between sites with like neighbours, and to about 0.03 electron. In our tests an imbalance of under 0.2 electron followed the gradient poorly.", "The gradients are those of the magnetic state, whose order, uneven filling of the orbitals or slight distortion can give a site a gradient or an asymmetry that the structure's symmetry forbids. Where it makes a site's atoms differ, the largest is given. Vzz runs from −3.81 to −1.19 at Yb. An NQR line leaves out the hyperfine field of that order, which would split it.", "The remaining notes are on the crystal's structure and ground state.", "The crystal's relaxation began in space group R3c with 14 atoms in the primitive cell, and ended within 0.03 Å of the higher symmetry of space group I-43d.", "The magnetic order is undecided, since the lowest states are too close to rank with confidence. DFT often gives a metal weak moments that the real one lacks, so this one's may not be real.", "r²SCAN puts ytterbium's filled 4f states too high, which often closes a gap, and then makes its magnetic order unreliable. In that functional the crystal's electrons nearly fill whole bands, so the real one may well be a semiconductor.", "Spin–orbit coupling takes the ground state's density of states at the Fermi level from 2.10 to 5.51 per eV per atom. So large a change may come from a sharp peak, and is then unreliable.", "Spin–orbit coupling takes the ground state's largest spin moment from 0.24 to 0.13 μB.", "Its moment on Yb probably comes from its 4f states lying too high, since divalent Yb has none."]}, "run_times": {"this_property": ["r²SCAN single point with electric field gradients, with its SCF unconverged, 2 runs (14 atoms, 9×9×9 k-mesh, spin-polarised): 15 to 53 min each on 16 vCPUs (Intel Xeon).", "r²SCAN single point with electric field gradients (14 atoms, 9×9×9 k-mesh, spin-polarised): 13 min on 32 vCPUs (AMD EPYC).", "r²SCAN single point with electric field gradients (14 atoms, 256 k-points, spin-polarised): 14 min on 16 vCPUs (Intel Xeon).", "r²SCAN single point (14 atoms, 256 k-points, spin-polarised): 14 min on 16 vCPUs (Intel Xeon).", "Together these used 33 vCPU-hours."]}}